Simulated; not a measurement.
{"formula": "Ni3PtSe8", "space_group": "R-3m", "property": "relaxed structure and formation energy", "method": {"name": "r²SCAN+rVV10", "program": "dft", "known_error": "On layered crystals in our tests, it missed measured formation enthalpies by 0.08 eV per atom and volumes by 1.9% on average. Its competing phases and elements may have used any of our builds. Put on one zero, their energies agreed within 0.13 meV per atom in nine of ten, but about one magnetic run in fifty ended in another state."}, "notes": ["A learned potential took the relaxation's first steps, and DFT finished it. No distortion of lower symmetry was looked for, except any that an order of spins or orbitals brings, so the crystal may be unstable against one.", "The values with spin–orbit coupling rest on a further run, with no atom moved. All the others leave it out.", "The hull is built from a list of measured and predicted phases of these elements, in the same method. Most of those were relaxed by a learned potential and then loosely by DFT, which in a few left the potential's cell as it was.", "In our tests the cohesive energies of 22 transition metals missed by 0.4 eV per atom on average, and a compound carries its elements' errors in proportion.", "The states at the Fermi level are averaged over about 0.1 eV.", "A label such as Se1 counts that element's sites, in the structure's order.", "The formation energy is relative to ferromagnetic fcc Ni, fcc Pt and trigonal Se.", "Our list of phases has no other structure of this formula, so none was compared."], "caution": "Some of these results are doubtful; see the notes after them.", "structure": {"cell": {"a": 7.106, "c": 16.557}, "sites": [["Ni", "9d", 0.5, 0, 0.5], ["Pt", "3b", 0, 0, 0.5], ["Se", "6c", 0, 0, 0.241], ["Se", "18h", 0.1606, 0.8394, 0.0895]], "relaxed_in": "r²SCAN+rVV10", "before_relaxation": {"source": "a calculated one from the Alexandria database", "space_group": "C2/m", "cell": {"a": 12.556, "b": 7.345, "c": 6.226, "beta": 116.49}, "sites": [["Ni", "2a", 0, 0, 0], ["Ni", "4e", 0.25, 0.25, 0], ["Pt", "2b", 0, 0.5, 0], ["Se", "4i", 0.2142, 0, 0.2166], ["Se", "4i", 0.2769, 0, 0.7733], ["Se", "8j", 0.038, 0.2414, 0.7786]]}}, "values": {"formation_energy_eV_per_atom": -0.333, "energy_above_hull_meV_per_atom": 37, "cohesive_energy_eV_per_atom": 3.87, "band_gap_eV": 0.0, "states_at_fermi_level_per_eV_per_atom": 0.29, "unenhanced_sommerfeld_coefficient_mJ_per_K2_per_mol_of_atoms": 0.68, "density_g_per_cm3": 6.9, "volume_Å3_per_atom": 20.11, "magnetic_order": "none", "formation_energy_with_spin_orbit_eV_per_atom": -0.332, "band_gap_with_spin_orbit_eV": 0.0, "states_at_fermi_level_with_spin_orbit_per_eV_per_atom": 0.3, "dimensions_of_bonding": 2, "is_polar": false, "nearest_neighbours_Å": {"Ni–Se": 2.39, "Pt–Se": 2.48}, "neighbours": {"Ni": "6 Se at 2.39 Å [NiSe₆ octahedron, angles 84 to 96°]", "Pt": "6 Se at 2.48 Å [PtSe₆ octahedron, angles 84 to 96°]", "Se1": "3 Ni at 2.39 Å", "Se2": "2 Ni at 2.39 Å and 1 Pt at 2.48 Å"}, "shortest_distances_of_other_pairs_Å": {"Ni–Ni": 3.55, "Ni–Pt": 3.55}, "lowest_mixture_of_other_formulas": [{"formula": "NiSe2", "space_group": "Pa-3", "share_of_atoms": 0.75, "formation_energy_eV_per_atom": -0.346, "structure_is_from": "the Materials Project"}, {"formula": "PtSe2", "space_group": "P-3m1", "share_of_atoms": 0.25, "formation_energy_eV_per_atom": -0.443, "structure_is_from": "the Materials Project"}], "energy_above_that_mixture_meV_per_atom": 37}, "notes_on_the_results": {"notes": ["The crystal's relaxation moved far from the starting structure.", "The crystal's relaxation began in space group C2/m with 12 atoms in the primitive cell, and ended within 0.03 Å of the higher symmetry of space group R-3m.", "Through its 6 Se, Ni shares edges with 4 Ni and 2 Pt. Through its 6 Se, Pt shares edges with 6 Ni.", "The strongest bonds, judged by their lengths, form layers, and the shortest contact between those is Se–Se at 3.56 Å.", "No lower state came from starting with parallel or opposed spins."]}, "run_times": {"relaxation_and_ground_state": ["The learned potential PET-OMat, first guess at the structure, which DFT may not use (12 atoms): 9 s on 4 vCPUs (AMD EPYC).", "r²SCAN+rVV10 single point, 2 runs (12 atoms): 13 s (5×5×5 k-mesh, light settings) and 23 s (48 k-points, spin-polarised) on 4 vCPUs (AMD EPYC).", "r²SCAN+rVV10 single point, 10 runs (light settings): from 9 s (12 atoms, 144 k-points) to 53 s (24 atoms, 72 k-points, spin-polarised) on 16 vCPUs (AMD EPYC), summing to 3.3 min.", "r²SCAN+rVV10 relaxation, 4 runs (12 atoms): from 31 s (180 k-points, 12 steps) to 56 s (150 k-points, spin-polarised, 11 steps) on 16 vCPUs (AMD EPYC), summing to 2.9 min.", "r²SCAN+rVV10 single point with band energies (12 atoms, 192 k-points, bands at 271 k-points): 20 s on 16 vCPUs (AMD EPYC).", "r²SCAN+rVV10 single point with density of states (12 atoms, 75 k-points, 600-point k-mesh for the density of states): 19 s on 16 vCPUs (AMD EPYC).", "r²SCAN+rVV10+SOC single point with density of states (12 atoms, 75 k-points, 600-point k-mesh for the density of states): 56 s on 16 vCPUs (AMD EPYC).", "Together these used 2.1 vCPU-hours."]}}